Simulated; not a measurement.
{"formula": "YPd6P4", "space_group": "P-6m2", "property": "Bader charges", "method": {"name": "r²SCAN, with Bader's analysis of the density", "program": "our DFT code", "known_error": "In our tests on over 100 crystals, our DFT code's and VASP's mean charges of an element differed by 0.01 e in the median, and by about 0.3 e at most, in perchlorates, where our DFT code's match a calculation with all the electrons."}, "notes": ["Sites are numbered by element in the order of the structure's list, and are given only where an element's atoms differ by 0.05 e or more.", "A Bader charge is not an oxidation state: in a salt it's usually smaller, and in an alloy it also counts how the atoms share the space.", "Our own script averages the atoms' charges, and gives any maximum of the density on a bond between two like atoms of a non-metal or metalloid to those atoms.", "Electrons between the atoms, as in an electride, count as an atom's unless the density has a maximum there."], "structure": {"cell": {"a": 7.157, "c": 3.839}, "sites": [["Y", "1a", 0, 0, 0], ["Pd", "3j", 0.5353, 0.4647, 0], ["Pd", "3k", 0.1948, 0.8052, 0.5], ["P", "1c", "1/3", "2/3", 0], ["P", "3k", 0.8157, 0.1843, 0.5]], "relaxed_in": "r²SCAN", "starting_structure": "a calculated one from the Alexandria database"}, "values": {"mean_charges_e": {"Y": 1.81, "Pd": -0.09, "P": -0.32}, "charges_of_unlike_sites_e": {"Pd1": 0.04, "Pd2": -0.22, "P1": -0.21, "P2": -0.36}, "mean_basin_volumes_Å3": {"Y": 14.5, "Pd": 15.7, "P": 15.4}}, "ground_state": {"method": "r²SCAN", "program": "our DFT code", "energy_above_hull_meV_per_atom": 103, "magnetic_order": "none"}, "run_times": {"this_property": ["Our DFT code, r²SCAN single point with Bader charges (11 atoms, 637 k-points): 32 s on 4 vCPUs (AMD EPYC)."]}}